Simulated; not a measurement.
{"property": "migration barrier, by several methods", "host": "ZnTe", "host_structure": "zinc-blende", "defect": "interstitial Br", "charge": 1, "unpaired_electrons": 0, "definition": "The highest point of the lowest path that was found on which the guest can travel without end in at least one direction, counted from the defect's lowest form (a form is a relaxed local minimum), at a fixed charge and spin. As for diffusion in equilibrium, the path needn't pass through that form, though a guest that starts there has to get out of it first. The guest may take a host atom's site while that atom stays beside it (within 3.3 Å for the lowest form, unless the path has a lower one, and about 4.7 Å on the way, or 0.3 Å more in the larger cell). It leaves out the energy to form the defect, and any trapping at others. That path is r²SCAN's, for travel in all three dimensions. A rough first look in r²SCAN tried the charges +1 and −1. This one was taken as the lowest of those over part of the gap. It needn't be the stable one at a given Fermi level.", "in_every_method": "The structures are r²SCAN's, in fixed supercells on the host's r²SCAN lattice, and the other methods' values are at those. A method shares the doubts of those that it builds on. There is no zero-point, thermal or spin–orbit term, and the two functionals have no added dispersion term. The values are for supercells with no spin polarisation, and a state with opposite moments on two parts of the defect can be lower. A charged cell has a uniform background, and no correction, which would nearly cancel in a barrier.", "check_against_measurements": "Only the two functionals were set against measurements of anything like this defect. The search can miss a lower form or path, which no later method would mend, and a measured barrier can include trapping or be along a harder direction.", "methods": [{"method": "r²SCAN", "program": "dft", "how": "Plane-wave PAW DFT, on the host's r²SCAN lattice, with the supercell fixed and all atoms free. Forms were relaxed from many starts and joined by climbing-image elastic bands, in r²SCAN at 420 eV, in 64 sites with 2×2×2 k-points. The search then went on from its low forms and hops in 128 sites with one mean-value k-point. In all it took 81 relaxations and 48 bands in r²SCAN. r²SCAN's barrier is from single points on the deciding structures, at 520 eV with 2×2×2 k-points. Those runs were made earlier, and aren't among the times below.", "known_error": "It missed 10 loosely measured barriers of interstitials, most in nitrides, by 0.43 eV on average (at worst 1.15 too low).", "doubts": ["Some of these results are doubtful; see the notes after them."], "barrier_eV": 0.55, "notes_on_the_results": {"doubts": ["The final single points moved r²SCAN's barrier by -0.15 eV, so it depends on the k-points, or on which electronic state a run finds."]}}, {"method": "HSE06", "program": "dft", "how": "r²SCAN's value, plus the change from r²SCAN to HSE06 in self-consistent single points, in 64 sites at 520 eV with 2×2×2 k-points.", "known_error": "With its own structures it did about as well as r²SCAN on those.", "barrier_eV": 0.55}, {"method": "RPA+ on r²SCAN's orbitals", "program": "dft", "how": "r²SCAN's value, plus the change from r²SCAN to exact exchange with random-phase correlation and a local short-range correction, evaluated once on r²SCAN's orbitals. That is for the whole cell of 64 sites at 500 eV, without the cores' correlation, at the one k-point (½, ½, 0).", "known_error": "It wasn't checked on this sort of defect, and was no nearer than r²SCAN to other guests' measured barriers. Another k-point moved its change by up to 0.24 eV in a test with a small gap, and by 0.03 or less in four others.", "barrier_eV": 0.53, "each_run_with_its_scf": ["53.4 minutes on 32 vCPUs, with 30 GiB", "52.2 minutes on 32 vCPUs, with 30 GiB"]}, {"method": "RPA+ on HSE06's orbitals", "program": "dft", "how": "HSE06's value, plus the change from HSE06 to exact exchange with random-phase correlation and a local short-range correction, evaluated once on HSE06's orbitals. That is for the whole cell of 64 sites at 500 eV, without the cores' correlation, at the one k-point (½, ½, 0).", "known_error": "It wasn't checked on this sort of defect, and was no nearer than r²SCAN to other guests' measured barriers. Other k-points moved its change by up to 0.05 eV in five hops in Si and Ge.", "barrier_eV": 0.53, "each_run_with_its_scf": ["71.0 minutes on 32 vCPUs, with 38 GiB", "53.6 minutes on 32 vCPUs, with 38 GiB"]}, {"method": "CCSD(T) embedded in RPA+", "program": "dft", "how": "The value in RPA+ on HSE06's orbitals, plus the change when coupled cluster with singles, doubles and perturbative triples replaces it for 64 electrons on and around 1 Br, 1 Te and 4 Zn, in the same cell and at the same k-point. It keeps about 8 to 11 virtual natural orbitals for each occupied one, with an MP2 correction for more. The rest of the crystal stays in RPA+.", "known_error": "It wasn't checked on this sort of defect, and was no nearer than r²SCAN to other guests' measured barriers. A larger region or more virtual orbitals moved it by up to 0.03 eV in five simple closed-shell hops.", "barrier_eV": 0.54, "each_run_with_its_scf_and_rpa": ["200.9 minutes on 60 vCPUs, with 51 GiB", "146.6 minutes on 60 vCPUs, with 51 GiB"]}], "warnings_in_those_runs": {"correlation_precision": "With these settings, the correlated method runs partly below double precision."}, "structures": {"about": "r²SCAN's places in the smaller cell, in Å, of the atoms near the change, at the minimum and then at the saddle, where like atoms are paired by nearness. The saddle needn't lie beside the minimum, so the arrows needn't show a single hop, and an atom's periodic image may be nearer to the guest than the place that is shown. A star marks CCSD(T)'s region.", "unit_cell_ang": [[6.114, 0.0, 0.0], [0.0, 6.114, 0.0], [0.0, 0.0, 6.114]], "supercell_ang": [[0.0, 0.0, 12.228], [12.228, 0.0, 0.0], [0.0, 12.228, 0.0]], "atoms": ["Br* 0.00 0.00 0.00 → -0.08 -0.88 0.36", "Te* -0.24 -1.80 -1.82 → 0.20 -1.18 -2.12", "Zn* 2.12 0.90 0.88 → 1.97 0.77 0.82", "Zn* 1.97 -2.79 -2.82 → 1.96 -2.94 -2.92", "Zn* -1.58 0.38 -2.93 → -1.56 0.58 -2.97", "Zn* -1.59 -2.91 0.36 → -1.74 -2.95 0.81", "Te 0.17 2.20 2.17 → 0.13 2.10 2.08"]}, "run_times": ["r²SCAN single point, in the DFT code, 2 runs (65 atoms): 44 to 58 s each on 16 vCPUs (AMD EPYC).", "HSE06 single point, in the DFT code, 2 runs (65 atoms): 194 to 226 s each on 16 vCPUs (AMD EPYC).", "RPA+ single point on r²SCAN's orbitals, in the DFT code, 2 runs (65 atoms): 3,132 to 3,204 s each on 32 vCPUs (Intel Xeon).", "RPA+ single point on HSE06's orbitals, in the DFT code, 2 runs (65 atoms): 3,218 to 4,260 s each on 32 vCPUs (AMD EPYC, Intel Xeon).", "CCSD(T) within RPA+ single point on HSE06's orbitals, in the DFT code, with no result, 2 runs (65 atoms): 5,999 to 9,532 s each on 32 vCPUs (Intel Xeon).", "CCSD(T) within RPA+ single point on HSE06's orbitals, in the DFT code, 2 runs (65 atoms): 8,799 to 12,055 s each on 60 vCPUs (Intel Xeon)."]}